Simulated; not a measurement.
{"formula": "Ca2Rh2Ge", "space_group": "Fdd2", "property": "relaxed structure and formation energy", "method": {"name": "r²SCAN", "program": "dft", "known_error": "On alloys and other crystals with few anions or none in our tests, it missed measured formation enthalpies by 0.05 eV per atom and volumes by 1.5% on average. Its competing phases and elements may have used any of our builds. Put on one zero, their energies agreed within 0.13 meV per atom in nine of ten, but about one magnetic run in fifty ended in another state."}, "notes": ["A learned potential took the relaxation's first steps, and DFT finished it. No distortion of lower symmetry was looked for, except any that an order of spins or orbitals brings, so the crystal may be unstable against one.", "The hull is built from a list of measured and predicted phases of these elements, in the same method. Most of those were relaxed by a learned potential and then loosely by DFT, which in a few left the potential's cell as it was.", "In our tests the cohesive energies of 22 transition metals missed by 0.4 eV per atom on average, and a compound carries its elements' errors in proportion.", "The states at the Fermi level are averaged over about 0.1 eV.", "The formation energy is relative to fcc Ca, fcc Rh and diamond Ge."], "structure": {"cell": {"a": 10.18, "b": 14.597, "c": 5.619}, "sites": [["Ca", "16b", 0.0793, 0.2012, 0], ["Rh", "16b", 0.0905, 0.1293, 0.4965], ["Ge", "8a", 0, 0, 0.2808]], "relaxed_in": "r²SCAN", "before_relaxation": {"source": "a calculated one, made by putting other elements into a structure from the Materials Project or the Crystallography Open Database and relaxing it with the learned potential PET-OMat", "space_group": "Fdd2", "cell": {"a": 10.215, "b": 14.718, "c": 5.678}, "sites": [["Ca", "16b", 0.0802, 0.2013, 0], ["Rh", "16b", 0.0887, 0.1286, 0.4994], ["Ge", "8a", 0, 0, 0.2758]]}}, "values": {"formation_energy_eV_per_atom": -0.694, "energy_above_hull_meV_per_atom": 13, "cohesive_energy_eV_per_atom": 4.48, "band_gap_eV": 0.0, "states_at_fermi_level_per_eV_per_atom": 0.4, "unenhanced_sommerfeld_coefficient_mJ_per_K2_per_mol_of_atoms": 0.95, "density_g_per_cm3": 5.7, "volume_Å3_per_atom": 20.88, "magnetic_order": "none", "dimensions_of_bonding": 3, "is_polar": true, "nearest_neighbours_Å": {"Rh–Ge": 2.4, "Ca–Rh": 2.98}, "neighbours": {"Ca": "6 Rh at 2.98 to 3.24 Å, 4 Ge (1 at 3.24, 2 at 3.43 and 1 at 3.52 Å) and 5 Ca (2 at 3.54, 2 at 3.66 and 1 at 3.76 Å)", "Rh": "2 Ge at 2.40 and 2.42 Å (150° apart), 2 Rh at 2.91 Å and 6 Ca at 2.98 to 3.24 Å", "Ge": "4 Rh (2 at 2.40 and 2 at 2.42 Å) and 8 Ca (2 at 3.24, 4 at 3.43 and 2 at 3.52 Å) [distorted icosahedron]"}, "lowest_mixture_of_other_formulas": [{"formula": "Ca2Rh3Ge", "space_group": "R-3m", "share_of_atoms": 0.533, "formation_energy_eV_per_atom": -0.68, "structure_is_from": "OQMD"}, {"formula": "Ca3Rh2Ge2", "space_group": "Pbcm", "share_of_atoms": 0.389, "formation_energy_eV_per_atom": -0.805, "structure_is_from": "Alexandria"}, {"formula": "Ca5Rh2", "space_group": "C2/c", "share_of_atoms": 0.078, "formation_energy_eV_per_atom": -0.333, "structure_is_from": "Alexandria"}], "energy_above_that_mixture_meV_per_atom": 8}, "notes_on_the_results": {"notes": ["The crystal lies 13 meV per atom above another structure of this formula, one from OQMD in space group C2/c. That structure has a formation energy of −0.706 eV per atom and 20.5 Å³ per atom, and is listed with 10 atoms in its primitive cell. On its own mesh of k-points, that structure's gap is zero in r²SCAN.", "No lower state came from starting with parallel or opposed spins."]}, "run_times": {"relaxation_and_ground_state": ["The learned potential PET-MAD, first guess at the structure, which DFT may not use (10 atoms): 8 s on 4 vCPUs (AMD EPYC).", "r²SCAN single point, 7 runs (10 atoms): from 12 s (160 k-points, light settings) to 37 s (480 k-points) on 4 vCPUs (AMD EPYC), summing to 2.7 min.", "r²SCAN single point, 5 runs (spin-polarised, light settings): from 12 s (10 atoms, 160 k-points) to 30 s (20 atoms, 96 k-points) on 16 vCPUs (AMD EPYC), summing to 88 s.", "r²SCAN relaxation (10 atoms, 240 k-points, 5 steps): 17 s on 16 vCPUs (AMD EPYC).", "r²SCAN single point with band energies (10 atoms, 240 k-points, bands at 195 k-points): 23 s on 16 vCPUs (AMD EPYC).", "Together these used 45 vCPU-minutes."]}}